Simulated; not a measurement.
{"formula": "NiB", "space_group": "Cmcm", "property": "orbital make-up of the electronic states", "method": {"name": "r²SCAN, with Löwdin's projections of the states", "program": "our DFT code", "known_error": "In our tests on 61 crystals, our DFT code and VASP agreed within 0.05 eV on a centre and 1 point on a share nine times in ten, but another choice of orbitals often changes a share by 10 to 60% of itself, and typically moves a centre by 0.1 eV, or by 0.3 for an early metal's d and 0.7 for a metal's p."}, "notes": ["Our DFT code projects the states on free atoms' orbitals, made orthogonal by Löwdin's method, and our own script averages over energy, so counts and shares are approximate.", "A shell's centre is the mean energy of the middle 80% of its filled states, over all its element's atoms, and its marks are the means around their 10% and 90% points. Its count includes its share of the bonds, so a formally empty shell has one too.", "Energies are from the Fermi level, and states are counted down to −12 eV, or −17 for B 2p. A shell may have gaps between its marks, so its centre is a mean and needn't be a level. Weight in a distant band can pull a mark far out, and the centre too.", "Densities of states are of both spins, and are converged to about 5%, except beside narrow peaks and in dips. Those at the Fermi level are averaged over about 0.1 eV, so beside a steep edge they take in its tail.", "The rest of the states lies in shells that aren't named, such as most elements' outer s, or in no orbital, as between the atoms. Most metals' empty p shells aren't projected on, so their neighbours' counts and shares take in part of that weight."], "structure": {"cell": {"a": 2.917, "b": 7.308, "c": 2.964}, "sites": [["Ni", "4c", 0, 0.1467, 0.25], ["B", "4c", 0, 0.432, 0.25]], "relaxed_in": "r²SCAN", "starting_structure": "a measured one from the Crystallography Open Database"}, "values": {"filled_shells": {"Ni 3d": {"electrons_per_atom": 8.7, "centre_eV": -3.04, "lower_mark_eV": -5.5, "upper_mark_eV": -1.4}, "B 2p": {"electrons_per_atom": 2.7, "centre_eV": -6.0, "lower_mark_eV": -10.6, "upper_mark_eV": -2.0}}, "states_at_the_fermi_level_per_eV_per_atom": 0.26, "mean_states_per_eV_per_atom_in_ranges_from_the_fermi_level": {"−1.5 to 0 eV": 0.39, "−0.3 to 0 eV": 0.28, "0 to 0.3 eV": 0.27, "0 to 1.5 eV": 0.32}, "shares_at_the_fermi_level_percent": {"Ni 3d": 63, "B 2p": 30, "the rest": 7}, "states_at_the_fermi_level_per_eV_per_atom_of_its_element": {"Ni 3d": 0.33, "B 2p": 0.16}}, "ground_state": {"method": "r²SCAN", "program": "our DFT code", "energy_above_hull_meV_per_atom": 2, "magnetic_order": "none"}, "notes_on_the_results": {"notes": ["Within 1.5 eV of the Fermi level the density of states, per eV and atom and averaged over about 0.1 eV, is highest (0.56) at the lower end of that range. Within 1.5 eV of the Fermi level it is lowest (0.25) at +0.10 eV."]}, "run_times": {"this_property": ["Our DFT code, r²SCAN single point with density of states (4 atoms, 2,028 k-points, 12,672-point k-mesh for the density of states): 6 s on 16 vCPUs (AMD EPYC)."]}}